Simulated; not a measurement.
{"formula": "RhGeTe", "space_group": "P2_1", "property": "band gap", "method": {"name": "HSE06, without phonons or spin–orbit coupling, but for the values that name the coupling", "program": "dft", "known_error": "In our tests on 13 compounds of Ru, Rh or Os without moments, to which it gave under 2.3 eV, HSE06's gap was always wider than the measured one, by 0.35 eV on average."}, "notes": ["HSE06's band edges were sought on its k-mesh, at points where the ground state's bands lie at or near their edges, and where its own levels pointed to a narrower gap. So a place that symmetry doesn't fix is usually taken from those bands, and is only rough.", "The change that spin–orbit coupling makes to the gap is from HSE06 made self-consistent with it.", "Coordinates of k are in the reciprocal axes of the conventional cell."], "values": {"band_gap_eV": 0.42, "gap_type": "indirect", "valence_top_at": "near k = (0.45, 0, 0.07)", "conduction_bottom_at": "zone-boundary point k = (0, 0, 0.5)", "least_direct_gap_eV": 0.57, "least_direct_gap_at": "zone-boundary point k = (0.5, 0, 0)", "band_gap_with_spin_orbit_eV": 0.31, "least_direct_gap_with_spin_orbit_eV": 0.58}, "structure": {"cell": {"a": 6.42, "b": 6.388, "c": 6.513, "beta": 115.2}, "sites": [["Rh", "2a", 0.2242, 0, 0.467], ["Rh", "2a", 0.2292, 0.5015, 0.9511], ["Ge", "2a", 0.1473, 0.3466, 0.5775], ["Ge", "2a", 0.3536, 0.8525, 0.8686], ["Te", "2a", 0.1651, 0.1213, 0.0654], ["Te", "2a", 0.3433, 0.6191, 0.3792]], "relaxed_in": "r²SCAN", "starting_structure": "a calculated one from the Alexandria database"}, "ground_state": {"method": "r²SCAN", "program": "dft", "energy_above_hull_meV_per_atom": 105, "band_gap_eV": 0.22, "band_gap_with_spin_orbit_eV": 0.16, "magnetic_order": "none"}, "notes_on_the_results": {"notes": ["The coupling changes the ground state's gap by at most a third, and on average narrows its direct gaps by under a third of the least one, so the bands are taken not to be inverted by it.", "The remaining notes are on the crystal's structure and ground state.", "The crystal lies 105 meV per atom above another structure of this formula, one from the Materials Project in space group Pbca."]}, "run_times": {"this_property": ["HSE06 single point with band energies, 6 runs (12 atoms): from 28 s (72 k-points, bands at 11 k-points) to 70 s (72 k-points, bands at 5 k-points) on 16 vCPUs, summing to 4.1 min.", "HSE06 single point, 3 runs (12 atoms): from 24 s (3×3×3 k-mesh) to 69 s (72 k-points) on 16 vCPUs (Intel Xeon), summing to 2.2 min.", "HSE06+SOC single point with band energies, 5 runs (12 atoms, 40 k-points): from 3.9 min (bands at 4 k-points) to 11 min (bands at 15 k-points) on 32 vCPUs (Intel Xeon), summing to 36 min.", "Together these used 21 vCPU-hours."]}}